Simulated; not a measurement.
{"formula": "ScMn5Pt6", "space_group": "Cmmm", "property": "plasma frequency and Fermi velocity", "method": {"name": "r²SCAN", "program": "The DFT code and BoltzTraP2 26.3.1", "known_error": "In our tests on 28 metals, its plasma frequencies missed the measured ones by 13% in the median and were mostly too high, most of all in the magnets Fe and FeSn, at 1.7 and 2.6 times the measured."}, "notes": ["BoltzTraP2 interpolated the bands from 700 irreducible k-points. The sums over the Fermi surface are at 300 K, without spin–orbit coupling. The plasma frequency is Drude's, unscreened. All electrons are taken to have one mean free path λ, which isn't calculated. Correlations that make electrons heavier are left out.", "These are the figures of the magnetic order that is given, and can change much with that order.", "The remaining notes are on the crystal's structure and ground state.", "r²SCAN can give a metal moments that are too large, or that the real one lacks, and can choose the wrong order.", "r²SCAN's large moments on Mn made several metals' volumes over 5% too large in our tests."], "structure": {"cell": {"a": 4.053, "b": 12.219, "c": 7.346}, "sites": [["Sc", "2a", 0, 0, 0], ["Mn", "2d", 0, 0, 0.5], ["Mn", "4i", 0, 0.3272, 0], ["Mn", "4j", 0, 0.3352, 0.5], ["Pt", "4l", 0, 0.5, 0.2515], ["Pt", "8n", 0, 0.1688, 0.2534]], "relaxed_in": "r²SCAN", "starting_structure": "a calculated one from the Alexandria database"}, "values": {"plasma_frequency_eV": 3.0, "rms_fermi_velocity_1e5_m_per_s": 4.6, "resistivity_times_mean_free_path_1e-16_ohm_m2": 26.9, "lowest_plasma_frequency_eV": 2.03, "highest_plasma_frequency_eV": 4.0, "resistivity_times_mean_free_path_along_best_axis_1e-16_ohm_m2": 14.3, "resistivity_times_mean_free_path_along_worst_axis_1e-16_ohm_m2": 64.2}, "ground_state": {"method": "r²SCAN", "program": "dft", "energy_above_hull_meV_per_atom": 21, "magnetic_order": "antiferromagnetic"}, "notes_on_the_results": {"notes": ["The plasma frequency is 4.00 eV along c, 2.61 along a and 2.03 along b, with a root mean square of 3.00. On their own k-mesh, these sums have 0.25 states per eV and atom at the Fermi level.", "The resistivity times λ is 14.3 × 10⁻¹⁶ Ω m² along c, 38.7 along a and 64.2 along b, with a harmonic mean of 26.9."]}, "run_times": {"this_property": ["r²SCAN single point with band energies, 13 runs (24 atoms, 240 k-points, spin-polarised): from 49 s (bands at 135 k-points) to 3.8 min (bands at 233 k-points) on 16 vCPUs, summing to 26 min.", "BoltzTraP2, band interpolation and Boltzmann transport, 4 runs (24 atoms): from 4 s (16 bands, 48 irreducible k-points) to 10 s (18 bands, 270 irreducible k-points) on 4 vCPUs (AMD EPYC), summing to 25 s.", "Together these used 7.0 vCPU-hours."]}}